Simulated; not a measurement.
{"material": "amorphous SiO₂/largely crystalline HfO₂ with an oxide layer of 50% W and 50% Yb, at 10.9×10¹⁴ cations/cm²", "family": "thinner and thicker dipole layers between amorphous silica and largely crystalline hafnia", "design": {"dopant": "Yb", "codopant": "W", "share": 50, "cations": 12}, "added_cations_1e14_per_cm2": {"W": 5.44, "Yb": 5.44}, "method": "Learned potentials made this structure. NEP89 quenched the two films, and PET-MAD relaxed them, and then, with every mass set to 25 u, melted the middle of the stack at 5000 K, held it at 3200 K for 4.5 ps, cooled it to 1400 K in 9 ps and then to 100 K, and relaxed it. r²SCAN in VASP at 420 eV (PAW, Γ point, dipole correction) then relaxed it for up to 12 steps, towards 0.12 eV/Å. Atoms tagged 0 stayed where the potentials put them, and those tagged 2 moved as one body. A threshold shift is the vacuum step of a blank, which is the same stack with a layer of HfO₂, less this stack's. The learned potential is poor for open 4f shells, so it melted Lu in place of Yb, and only the DFT relaxation tells the two apart. There Yb is trivalent, with its 4f electrons held in the core, so their levels are left out of the gap. Our DFT code has no PAW file of Eu, Gd or Yb with 4f in the core, so VASP calculated these cells. The undoped ones are our DFT code's. The blank's layer has as many cations as this one. What HSE06 adds to the blank is taken from a blank with eight. No cell was tested for whether bonds still join the silica to the hafnia.", "check_against_measurements": "At this dose the method failed its check. With La, Al and Y, mean shifts from the blank were 0.37 V off, where predicting no shift gives 0.29, though the three came out in the measured order. From the stack with no layer, which wasn't the check's zero, they were 0.20 V off. The measured values were interpolated or scaled from other doses, and the other elements and quantities are unchecked at this one. No measured shift was compared for W. No measured shift was compared for Yb.", "limits": "There is no silicon channel, gate metal or fixed charge, and the layer was put at the interface by hand. The potentials have no explicit long-range electrostatics. PET-MAD's energies favour large dipoles more than r²SCAN's do, so it probably exaggerates differences between layers. The slab's free faces can set its gap. The melt's height is fixed by an assumed volume for each oxide, which the added thickness mostly repeats.", "note": "This is one small glass. Its step scatters from glass to glass by 0.6 to 1.2 V, depending on the layer, so only the mean of many is a prediction. A state's shares are of its weight inside VASP's PAW spheres, and another division would give other shares.", "zero_of_the_shifts": "The blank only adds HfO₂ to HfO₂, which should shift nothing, yet its vacuum step lies 0.41 ± 0.05 V from that of the stack with no layer, for an unknown cause. So the zero of these shifts is unsure by about that much, and those from the blank were mostly more negative than the measured ones. This layer's mean shift is negative from the blank and positive from the stack with no layer, so the calculation doesn't show which way it moves a threshold.", "threshold_shift_of_all_cells_V": {"mean": -0.281, "standard_error": 0.092, "cells": 128, "mean_from_the_stack_with_no_layer": 0.129}, "r2SCAN": {"vacuum_step_hafnia_less_silica_eV": -0.318, "slab_gap_eV": 1.909, "highest_filled_state_shares": {"Si": 0.0, "O": 0.9, "Hf": 0.1, "W": 0.0, "Yb": 0.0}, "lowest_empty_state_shares": {"Si": 0.0, "O": 0.22, "Hf": 0.04, "W": 0.74, "Yb": 0.0}, "threshold_shift_V": -0.422, "largest_force_left_eV_per_angstrom": 0.344, "dopants": {"W": {"effective_coordination_number": 4.74, "oxygen_bond_angstrom": 1.857, "share_of_its_oxygens_on_Si": 0.25, "share_of_its_oxygens_on_Hf": 0.46}, "Yb": {"effective_coordination_number": 5.03, "oxygen_bond_angstrom": 2.192, "share_of_its_oxygens_on_Si": 0.47, "share_of_its_oxygens_on_Hf": 0.43}}, "Si_O_Si_bridges": 38, "oxygens_on_one_Si": 20, "O_O_bonds": 0}, "structure_from_the_learned_potentials": {"cell_angstrom": [10.5, 10.5, 33.0], "elements": "Si O O Si Si Si Si O O Si Si O Si O O O O O O Si O O Si O O O O Si O Si O Si O O O O O O Si O O O Si O Si O Si Si O Si O Si Si O O Si O O O O O O O Si O Si O O O O O O O O O O Hf O O O O O O Hf Hf O Hf Hf Hf Hf O Hf O O Hf Hf Hf O O O O O O Hf Hf O O O O O O O Hf O O Hf O O O O O Hf O Hf O O O O O O O Hf O Hf O Hf Hf O O O Hf O Hf Hf O O W O Yb O W Yb O O W O Yb Yb O Yb W Yb O O O O O O O O O O O W O O O O W O O O O", "tags": "111001111100101010001101100110101000101010111000011100101001101101110101111211211211111112111211211121221121112122111221211122121221121121112211111111111111111111111111111111111111111", "positions_angstrom": [[10.153, 3.851, 12.963], [4.49, 4.405, 10.934], [3.939, 9.524, 12.96], [3.596, 3.694, 6.864], [5.059, 10.08, 8.684], [7.197, 4.369, 12.452], [1.761, 7.172, 12.001], [9.661, 8.876, 17.025], [10.126, 2.298, 13.125], [9.788, 8.628, 15.418], [6.963, 6.134, 8.451], [6.933, 4.547, 8.742], [7.765, 9.299, 13.36], [4.485, 0.013, 5.473], [6.038, 3.82, 13.507], [4.47, 0.942, 7.987], [10.372, 4.22, 11.441], [0.477, 1.61, 8.131], [4.698, 9.013, 7.536], [1.615, 8.083, 7.322], [2.61, 6.556, 13.364], [10.312, 5.926, 9.56], [4.222, 6.594, 6.816], [1.9, 5.79, 11.13], [7.564, 3.528, 11.142], [10.227, 4.294, 7.473], [6.672, 10.283, 8.85], [4.038, 8.903, 11.431], [0.91, 2.205, 15.447], [5.058, 1.201, 6.47], [1.959, 4.614, 16.219], [3.952, 9.093, 6.072], [10.081, 10.436, 9.961], [4.401, 7.62, 5.536], [2.312, 8.982, 6.113], [0.42, 6.954, 7.25], [8.316, 8.559, 14.7], [8.428, 6.353, 7.748], [4.298, 3.198, 9.888], [5.656, 6.439, 7.559], [1.814, 0.636, 12.147], [4.059, 3.789, 8.411], [2.791, 1.858, 12.001], [3.231, 2.118, 10.462], [7.097, 3.184, 9.608], [4.502, 2.638, 6.02], [7.608, 0.792, 7.951], [0.862, 3.185, 7.948], [8.03, 2.126, 8.823], [6.616, 7.238, 11.353], [0.354, 4.864, 14.075], [0.783, 4.912, 10.35], [9.959, 5.845, 7.989], [2.048, 3.235, 6.848], [4.55, 9.593, 15.78], [10.395, 0.1, 8.384], [6.954, 7.049, 9.799], [1.39, 3.783, 9.374], [3.802, 5.15, 6.215], [4.449, 9.814, 10.168], [8.6, 4.503, 13.255], [8.996, 0.065, 7.522], [6.31, 9.946, 13.738], [5.64, 3.238, 15.043], [0.916, 9.347, 8.123], [9.283, 10.232, 17.841], [5.71, 2.407, 9.808], [5.084, 7.686, 11.572], [6.688, 1.162, 6.635], [2.6, 8.265, 11.147], [2.917, 7.122, 7.731], [6.637, 5.826, 12.124], [8.702, 10.061, 22.897], [1.276, 3.628, 22.9], [1.687, 10.211, 20.753], [6.69, 0.32, 27.527], [7.031, 5.21, 20.403], [5.448, 9.838, 18.712], [8.62, 6.097, 25.887], [4.166, 7.658, 18.279], [7.94, 9.784, 18.655], [9.884, 4.056, 25.145], [3.936, 2.65, 23.343], [2.375, 9.061, 22.447], [8.97, 5.234, 15.298], [0.817, 6.664, 18.118], [6.218, 7.935, 19.209], [5.219, 6.878, 22.938], [0.13, 2.431, 24.233], [5.218, 5.897, 26.396], [9.016, 7.624, 23.75], [5.504, 2.441, 24.691], [3.61, 7.84, 23.852], [3.53, 9.488, 26.355], [6.79, 0.05, 22.654], [10.278, 6.03, 24.46], [7.557, 7.675, 25.18], [3.472, 10.482, 23.424], [2.414, 7.668, 20.854], [5.462, 0.69, 20.961], [6.602, 4.898, 27.37], [0.014, 10.468, 18.864], [0.322, 7.598, 25.65], [5.45, 9.939, 26.336], [10.192, 3.894, 21.444], [6.541, 8.51, 23.387], [7.364, 2.763, 25.437], [9.852, 5.509, 22.505], [8.353, 5.313, 17.174], [0.927, 8.167, 23.276], [1.942, 2.56, 25.271], [5.154, 7.027, 20.792], [2.694, 0.632, 25.099], [6.016, 7.967, 26.507], [9.861, 8.832, 20.941], [4.706, 2.497, 21.538], [3.056, 4.875, 18.572], [6.336, 0.352, 24.719], [4.576, 4.184, 25.373], [6.096, 5.703, 18.588], [3.464, 6.628, 26.898], [2.813, 4.214, 24.118], [7.194, 6.029, 14.998], [8.266, 7.891, 21.818], [8.499, 9.354, 25.798], [9.843, 0.888, 25.242], [9.5, 2.326, 22.543], [8.855, 2.484, 27.476], [6.348, 2.068, 22.837], [1.791, 5.723, 24.864], [4.41, 1.374, 25.923], [1.84, 1.204, 19.385], [5.324, 4.162, 20.734], [8.132, 1.013, 26.357], [3.196, 2.191, 20.312], [10.174, 9.368, 24.496], [8.256, 4.14, 26.572], [7.112, 6.12, 22.198], [8.574, 4.023, 20.1], [3.804, 5.37, 22.663], [2.414, 7.756, 25.654], [1.409, 9.687, 25.403], [10.069, 0.458, 21.477], [1.626, 6.216, 15.094], [0.753, 0.364, 23.146], [6.663, 7.725, 17.166], [1.287, 4.973, 18.441], [6.077, 6.207, 24.622], [3.876, 4.728, 12.815], [2.498, 9.878, 18.056], [6.329, 6.016, 16.676], [0.898, 8.466, 19.558], [6.839, 9.13, 20.945], [7.924, 7.028, 19.933], [3.551, 8.807, 17.095], [7.59, 8.291, 12.098], [3.458, 5.772, 20.562], [0.088, 10.032, 11.884], [2.433, 3.252, 12.75], [9.526, 1.258, 14.799], [6.703, 0.469, 19.547], [8.432, 3.184, 17.67], [2.613, 2.194, 17.567], [8.989, 1.043, 16.967], [8.747, 0.004, 12.997], [4.716, 6.138, 16.016], [0.388, 2.086, 20.382], [8.062, 0.871, 20.775], [4.028, 3.611, 14.96], [4.292, 1.475, 12.799], [3.269, 1.143, 15.124], [1.125, 4.971, 20.255], [0.409, 7.885, 12.376], [4.704, 0.284, 14.139], [8.9, 3.284, 15.575], [10.301, 7.032, 15.357], [2.401, 7.853, 16.118], [0.143, 3.656, 18.004], [2.504, 2.673, 15.879], [0.128, 9.824, 14.795], [6.29, 3.859, 16.358], [5.848, 1.626, 14.958], [6.75, 1.95, 18.606]]}, "structure_after_r2SCAN": {"cell_angstrom": [10.5, 10.5, 33.0], "elements": "Si O O Si Si Si Si O O Si Si O Si O O O O O O Si O O Si O O O O Si O Si O Si O O O O O O Si O O O Si O Si O Si Si O Si O Si Si O O Si O O O O O O O Si O Si O O O O O O O O O O Hf O O O O O O Hf Hf O Hf Hf Hf Hf O Hf O O Hf Hf Hf O O O O O O Hf Hf O O O O O O O Hf O O Hf O O O O O Hf O Hf O O O O O O O Hf O Hf O Hf Hf O O O Hf O Hf Hf O O W O Yb O W Yb O O W O Yb Yb O Yb W Yb O O O O O O O O O O O W O O O O W O O O O", "tags": "111001111100101010001101100110101000101010111000011100101001101101110101111211211211111112111211211121221121112122111221211122121221121121112211111111111111111111111111111111111111111", "positions_angstrom": [[10.164, 3.787, 12.966], [4.445, 4.383, 10.953], [3.902, 9.421, 12.933], [3.596, 3.694, 6.864], [5.059, 10.08, 8.684], [7.192, 4.319, 12.446], [1.703, 7.15, 12.036], [9.587, 8.734, 16.975], [10.085, 2.221, 13.059], [9.8, 8.53, 15.357], [6.963, 6.134, 8.451], [6.933, 4.547, 8.742], [7.756, 9.202, 13.329], [4.485, 0.013, 5.473], [6.018, 3.737, 13.466], [4.47, 0.942, 7.987], [10.362, 4.197, 11.449], [0.477, 1.61, 8.131], [4.698, 9.013, 7.536], [1.615, 8.083, 7.322], [2.516, 6.54, 13.409], [10.315, 5.916, 9.563], [4.222, 6.594, 6.816], [1.874, 5.757, 11.177], [7.573, 3.498, 11.13], [10.227, 4.294, 7.473], [6.672, 10.283, 8.85], [4.009, 8.832, 11.394], [0.836, 2.083, 15.378], [5.058, 1.201, 6.47], [1.9, 4.451, 16.213], [3.952, 9.093, 6.072], [10.068, 10.443, 9.957], [4.401, 7.62, 5.536], [2.312, 8.982, 6.113], [0.42, 6.954, 7.25], [8.338, 8.423, 14.632], [8.428, 6.353, 7.748], [4.28, 3.187, 9.888], [5.656, 6.439, 7.559], [1.836, 0.574, 12.122], [4.059, 3.789, 8.411], [2.825, 1.794, 11.998], [3.234, 2.084, 10.45], [7.091, 3.181, 9.603], [4.502, 2.638, 6.02], [7.608, 0.792, 7.951], [0.862, 3.185, 7.948], [8.03, 2.126, 8.823], [6.597, 7.181, 11.342], [0.352, 4.772, 14.104], [0.772, 4.891, 10.363], [9.959, 5.845, 7.989], [2.048, 3.235, 6.848], [4.492, 9.529, 15.741], [10.395, 0.1, 8.384], [6.945, 7.036, 9.791], [1.39, 3.783, 9.374], [3.802, 5.15, 6.215], [4.441, 9.766, 10.155], [8.598, 4.445, 13.249], [8.996, 0.065, 7.522], [6.294, 9.781, 13.727], [5.592, 3.088, 14.95], [0.916, 9.347, 8.123], [9.029, 10.066, 17.734], [5.702, 2.412, 9.805], [5.064, 7.624, 11.55], [6.688, 1.162, 6.635], [2.569, 8.197, 11.141], [2.917, 7.122, 7.731], [6.633, 5.772, 12.108], [8.345, 9.786, 22.648], [0.951, 3.349, 22.724], [1.372, 9.981, 20.617], [6.362, 0.03, 27.321], [6.766, 4.958, 20.263], [5.066, 9.57, 18.432], [8.292, 5.806, 25.681], [3.918, 7.364, 18.232], [7.607, 9.568, 18.377], [9.556, 3.766, 24.94], [3.631, 2.38, 23.154], [2.03, 8.802, 22.28], [8.959, 5.161, 15.258], [0.768, 6.433, 17.894], [5.931, 7.646, 19.085], [4.917, 6.601, 22.778], [-0.204, 2.156, 24.039], [4.889, 5.607, 26.19], [8.689, 7.36, 23.566], [5.173, 2.159, 24.505], [3.29, 7.556, 23.666], [3.202, 9.198, 26.149], [6.427, -0.256, 22.486], [9.952, 5.746, 24.268], [7.228, 7.385, 24.975], [3.168, 10.198, 23.227], [2.122, 7.46, 20.684], [5.151, 0.45, 20.719], [6.274, 4.608, 27.165], [-0.339, 10.302, 18.866], [-0.006, 7.307, 25.445], [5.122, 9.649, 26.13], [9.921, 3.637, 21.264], [6.206, 8.241, 23.182], [7.036, 2.473, 25.231], [9.536, 5.245, 22.315], [8.239, 5.212, 17.093], [0.594, 7.879, 23.089], [1.614, 2.27, 25.066], [4.879, 6.766, 20.667], [2.366, 0.341, 24.893], [5.687, 7.677, 26.301], [9.579, 8.557, 20.75], [4.438, 2.264, 21.369], [2.888, 4.518, 18.578], [6.007, 0.062, 24.514], [4.248, 3.893, 25.168], [5.899, 5.478, 18.426], [3.135, 6.338, 26.693], [2.489, 3.918, 23.943], [7.155, 5.916, 14.912], [7.993, 7.662, 21.637], [8.17, 9.064, 25.592], [9.514, 0.598, 25.036], [9.186, 2.06, 22.345], [8.526, 2.194, 27.27], [6.034, 1.756, 22.649], [1.462, 5.432, 24.658], [4.082, 1.084, 25.717], [1.574, 0.988, 19.268], [5.087, 3.916, 20.598], [7.804, 0.722, 26.151], [2.877, 1.957, 20.249], [9.846, 9.084, 24.318], [7.928, 3.849, 26.366], [6.83, 5.88, 22.04], [8.301, 3.775, 19.904], [3.508, 5.088, 22.514], [2.085, 7.465, 25.448], [1.08, 9.396, 25.197], [9.787, 0.213, 21.272], [1.691, 6.173, 15.194], [0.425, 0.076, 22.957], [6.371, 7.559, 17.043], [1.13, 4.704, 18.287], [5.764, 5.92, 24.433], [3.818, 4.716, 12.821], [2.25, 9.684, 18.071], [6.184, 5.828, 16.516], [0.636, 8.255, 19.342], [6.532, 8.907, 20.719], [7.63, 6.789, 19.792], [3.554, 8.782, 17.205], [7.599, 8.224, 12.051], [3.147, 5.554, 20.452], [0.082, 10.053, 11.873], [2.434, 3.193, 12.729], [9.449, 1.201, 14.741], [6.431, 0.238, 19.345], [8.212, 3.064, 17.563], [2.5, 1.957, 17.522], [8.786, 0.891, 16.863], [8.708, -0.062, 12.989], [4.581, 5.87, 15.759], [0.122, 1.87, 20.254], [7.803, 0.66, 20.479], [3.984, 3.442, 14.924], [4.288, 1.372, 12.789], [3.197, 1.008, 15.065], [0.838, 4.775, 20.103], [0.344, 7.888, 12.349], [4.687, 0.123, 14.137], [8.849, 3.209, 15.52], [10.346, 6.957, 15.303], [2.462, 7.829, 16.081], [-0.037, 3.382, 17.883], [2.441, 2.515, 15.835], [0.104, 9.78, 14.796], [6.251, 3.701, 16.278], [5.853, 1.49, 14.895], [6.445, 1.717, 18.391]]}, "run_times": ["melt and quench of 2 cells with the learned potential PET-MAD, 64 runs (183 atoms): 2,363 to 5,221 s each on 4 vCPUs (AMD EPYC, Intel Xeon).", "r²SCAN relaxation in VASP, 128 runs (183 atoms): 1,918 to 6,652 s each on 16 vCPUs (AMD EPYC, Intel Xeon).", "HSE06 single point in VASP, 4 runs (183 atoms): 1,917 to 3,871 s each on 16 vCPUs (AMD EPYC)."]}